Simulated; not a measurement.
{"series": "HfO2 with 2n La on cation sites and n anion vacancies, in a cell of 32 formula units, as a (001) film at 0% strain", "what_changes": "the number n", "about": "These values are gathered from the members' own records, and the series may have further members that aren't given here. A pair of members is compared in the methods that have both. The methods disagree on it if two put it in opposite orders, each by more than any stated margin, and it's otherwise too close to tell if one is within that margin. Signs are counted likewise. A percentage is null where the mean size is within the margin. Agreement between methods doesn't show that they're right.", "quantities": [{"quantity": "the monoclinic (P2₁/c) phase's energy over that of the polar phase in the film's named orientation, in meV per formula unit", "methods_and_checks": ["DFT, from structures that the learned potential PET-MAD proposed. Each semilocal functional has its own relaxations, and any other method is a single point on those of r²SCAN+rVV10. A film is a bulk cell, strained from its own composition's stress-free polar phase. This phase takes its lowest orientation on that plane in r²SCAN+rVV10, while the polar one that it's set against isn't turned. The other methods mostly keep that orientation, which needn't be their lowest. The nearest checks against measurements follow, for r²SCAN+rVV10. The tetragonal phase's energy over the monoclinic's at 0 K, against the heats of that change in hot HfO2 and ZrO2: 28% too high on 2 values (mark 30%); the change is 98% off. This missed our marks. Whether the dopants with which one lab found a high remanent polarisation (Y, La, Sr, Ba, Nd, Sm and Er) favour polar over monoclinic HfO2, at 6.25%, more than those with a low one (Al, Ga, In, Mg, Co and Ni): 42 of 42 pairs go the right way. This met our marks. The order within either group wasn't tested. Which way HfO2's phases move with more Y, Sr, Ba, Mg or Ce, against experiment: 5 of 6 go the right way. This met our marks. The wrong one is Mg's."], "members": [{"member": "n = 0 (Hf32O64)", "r²SCAN+rVV10": -38.9, "r²SCAN": -53.4, "PBEsol": -54.6, "LDA": -44.7, "HSE06": -58.1, "RPA@r²SCAN": -38.0}, {"member": "n = 1 (Hf30La2O63)", "r²SCAN+rVV10": -12.6, "r²SCAN": -25.3, "PBEsol": -27.3, "LDA": -17.3, "HSE06": -30.0}, {"member": "n = 2 (Hf28La4O62)", "r²SCAN": -10.1, "PBEsol": -10.2, "LDA": 3.3, "HSE06": -17.8}]}, {"quantity": "the tetragonal (P4₂/nmc) phase's energy over that of the polar phase in the film's named orientation, in meV per formula unit", "methods_and_checks": ["DFT, from structures that the learned potential PET-MAD proposed. Each semilocal functional has its own relaxations, and any other method is a single point on those of r²SCAN+rVV10. A film is a bulk cell, strained from its own composition's stress-free polar phase. This phase takes its lowest orientation on that plane in r²SCAN+rVV10, while the polar one that it's set against isn't turned. The other methods mostly keep that orientation, which needn't be their lowest. The nearest checks against measurements follow, for r²SCAN+rVV10. The tetragonal phase's energy over the monoclinic's at 0 K, against the heats of that change in hot HfO2 and ZrO2: 28% too high on 2 values (mark 30%); the change is 98% off. This missed our marks. Whether the dopants with which one lab found a high remanent polarisation (Y, La, Sr, Ba, Nd, Sm and Er) favour polar over monoclinic HfO2, at 6.25%, more than those with a low one (Al, Ga, In, Mg, Co and Ni): 42 of 42 pairs go the right way. This met our marks. The order within either group wasn't tested. Which way HfO2's phases move with more Y, Sr, Ba, Mg or Ce, against experiment: 5 of 6 go the right way. This met our marks. The wrong one is Mg's."], "members": [{"member": "n = 0 (Hf32O64)", "r²SCAN+rVV10": 85.8, "r²SCAN": 85.9, "PBEsol": 80.2, "LDA": 76.8, "HSE06": 81.2, "RPA@r²SCAN": 83.0}, {"member": "n = 1 (Hf30La2O63)", "note": "Its own record lists a doubt. The cell that is listed as tetragonal is so only on average. It has distorted with the cell's own period, and only 19% of the Hf and Zr that could have eight bonds keep them. An undistorted tetragonal phase would lie higher. In r²SCAN, the tetragonal phase distorted past our own limits for counting it as that phase.", "r²SCAN+rVV10": 57.0, "PBEsol": 48.5, "LDA": 45.7, "HSE06": 48.6}, {"member": "n = 2 (Hf28La4O62)", "note": "No value, as the tetragonal phase distorted past our own limits for counting it as that phase."}], "agreement": {"margin": 2.0, "all methods": {"on_each_member's_sign": {"agree": 2, "disagree": 0}, "on_each_pair's_order": {"agree": 1, "disagree": 0}}, "PBEsol against r²SCAN+rVV10": {"on_each_member's_sign": {"agree": 2, "disagree": 0}, "on_each_pair's_order": {"agree": 1, "disagree": 0}, "mean_difference": -7.05, "mean_absolute_difference_as_percent_of_the_mean_size": 9.9, "mean_absolute_difference_in_changes_between_members_as_percent_of_their_mean_size": 10.1}, "LDA against r²SCAN+rVV10": {"on_each_member's_sign": {"agree": 2, "disagree": 0}, "on_each_pair's_order": {"agree": 1, "disagree": 0}, "mean_difference": -10.1, "mean_absolute_difference_as_percent_of_the_mean_size": 14.2, "mean_absolute_difference_in_changes_between_members_as_percent_of_their_mean_size": 8.0}, "HSE06 against r²SCAN+rVV10": {"on_each_member's_sign": {"agree": 2, "disagree": 0}, "on_each_pair's_order": {"agree": 1, "disagree": 0}, "mean_difference": -6.5, "mean_absolute_difference_as_percent_of_the_mean_size": 9.1, "mean_absolute_difference_in_changes_between_members_as_percent_of_their_mean_size": 13.2}}}, {"quantity": "the best-oriented polar phase's energy over that of the polar phase in the film's named orientation, in meV per formula unit", "methods_and_checks": ["DFT, from structures that the learned potential PET-MAD proposed. Each semilocal functional has its own relaxations, and any other method is a single point on those of r²SCAN+rVV10. A film is a bulk cell, strained from its own composition's stress-free polar phase. This phase takes its lowest orientation on that plane in r²SCAN+rVV10, while the polar one that it's set against isn't turned. The other methods mostly keep that orientation, which needn't be their lowest. The nearest checks against measurements follow, for r²SCAN+rVV10. The tetragonal phase's energy over the monoclinic's at 0 K, against the heats of that change in hot HfO2 and ZrO2: 28% too high on 2 values (mark 30%); the change is 98% off. This missed our marks. Whether the dopants with which one lab found a high remanent polarisation (Y, La, Sr, Ba, Nd, Sm and Er) favour polar over monoclinic HfO2, at 6.25%, more than those with a low one (Al, Ga, In, Mg, Co and Ni): 42 of 42 pairs go the right way. This met our marks. The order within either group wasn't tested. Which way HfO2's phases move with more Y, Sr, Ba, Mg or Ce, against experiment: 5 of 6 go the right way. This met our marks. The wrong one is Mg's."], "members": [{"member": "n = 0 (Hf32O64)", "r²SCAN+rVV10": 0.0, "r²SCAN": 0.0, "PBEsol": 0.0, "LDA": 0.0, "HSE06": 0.0, "RPA@r²SCAN": 0.0}, {"member": "n = 1 (Hf30La2O63)", "r²SCAN+rVV10": 0.0, "r²SCAN": 0.0, "PBEsol": 0.0, "LDA": 0.0, "HSE06": 0.0}, {"member": "n = 2 (Hf28La4O62)", "r²SCAN+rVV10": 0.0, "r²SCAN": 0.0, "PBEsol": 0.0, "LDA": 0.0, "HSE06": 0.0}], "agreement": {"margin": 2.0, "all methods": {"on_each_member's_sign": {"agree": 0, "disagree": 0, "too_close_to_tell": 3}, "on_each_pair's_order": {"agree": 0, "disagree": 0, "too_close_to_tell": 3}}, "r²SCAN against r²SCAN+rVV10": {"on_each_member's_sign": {"agree": 0, "disagree": 0, "too_close_to_tell": 3}, "on_each_pair's_order": {"agree": 0, "disagree": 0, "too_close_to_tell": 3}, "mean_difference": 0.0, "mean_absolute_difference_as_percent_of_the_mean_size": null, "mean_absolute_difference_in_changes_between_members_as_percent_of_their_mean_size": null}, "PBEsol against r²SCAN+rVV10": {"on_each_member's_sign": {"agree": 0, "disagree": 0, "too_close_to_tell": 3}, "on_each_pair's_order": {"agree": 0, "disagree": 0, "too_close_to_tell": 3}, "mean_difference": 0.0, "mean_absolute_difference_as_percent_of_the_mean_size": null, "mean_absolute_difference_in_changes_between_members_as_percent_of_their_mean_size": null}, "LDA against r²SCAN+rVV10": {"on_each_member's_sign": {"agree": 0, "disagree": 0, "too_close_to_tell": 3}, "on_each_pair's_order": {"agree": 0, "disagree": 0, "too_close_to_tell": 3}, "mean_difference": 0.0, "mean_absolute_difference_as_percent_of_the_mean_size": null, "mean_absolute_difference_in_changes_between_members_as_percent_of_their_mean_size": null}, "HSE06 against r²SCAN+rVV10": {"on_each_member's_sign": {"agree": 0, "disagree": 0, "too_close_to_tell": 3}, "on_each_pair's_order": {"agree": 0, "disagree": 0, "too_close_to_tell": 3}, "mean_difference": 0.0, "mean_absolute_difference_as_percent_of_the_mean_size": null, "mean_absolute_difference_in_changes_between_members_as_percent_of_their_mean_size": null}}}, {"quantity": "the polar phase's gap, in eV", "methods_and_checks": ["DFT, from structures that the learned potential PET-MAD proposed. Each semilocal functional has its own relaxations, and any other method is a single point on those of r²SCAN+rVV10. A film is a bulk cell, strained from its own composition's stress-free polar phase. The gap counts a defect's level. The nearest checks against measurements follow. The HSE06 gap, against a film of Hf0.5Zr0.5O2: 6% too high on 1 value (mark 10%). This met our marks."], "members": [{"member": "n = 0 (Hf32O64)", "r²SCAN+rVV10": 4.97, "r²SCAN": 4.98, "PBEsol": 4.38, "LDA": 4.37, "HSE06": 6.14, "G₀W₀@r²SCAN": 6.47}, {"member": "n = 1 (Hf30La2O63)", "r²SCAN+rVV10": 3.98, "r²SCAN": 4.03, "PBEsol": 3.5, "LDA": 3.47, "HSE06": 5.05}, {"member": "n = 2 (Hf28La4O62)", "r²SCAN+rVV10": 4.33, "r²SCAN": 4.36, "PBEsol": 3.83, "LDA": 3.78, "HSE06": 5.45}], "agreement": {"margin": 0.03, "all methods": {"on_each_member's_sign": {"agree": 3, "disagree": 0}, "on_each_pair's_order": {"agree": 3, "disagree": 0}}, "r²SCAN against r²SCAN+rVV10": {"on_each_member's_sign": {"agree": 3, "disagree": 0}, "on_each_pair's_order": {"agree": 3, "disagree": 0}, "mean_difference": 0.03, "mean_absolute_difference_as_percent_of_the_mean_size": 0.7, "mean_absolute_difference_in_changes_between_members_as_percent_of_their_mean_size": 4.0}, "PBEsol against r²SCAN+rVV10": {"on_each_member's_sign": {"agree": 3, "disagree": 0}, "on_each_pair's_order": {"agree": 3, "disagree": 0}, "mean_difference": -0.523, "mean_absolute_difference_as_percent_of_the_mean_size": 11.8, "mean_absolute_difference_in_changes_between_members_as_percent_of_their_mean_size": 11.1}, "LDA against r²SCAN+rVV10": {"on_each_member's_sign": {"agree": 3, "disagree": 0}, "on_each_pair's_order": {"agree": 3, "disagree": 0}, "mean_difference": -0.553, "mean_absolute_difference_as_percent_of_the_mean_size": 12.5, "mean_absolute_difference_in_changes_between_members_as_percent_of_their_mean_size": 9.1}, "HSE06 against r²SCAN+rVV10": {"on_each_member's_sign": {"agree": 3, "disagree": 0}, "on_each_pair's_order": {"agree": 3, "disagree": 0}, "mean_difference": 1.12, "mean_absolute_difference_as_percent_of_the_mean_size": 25.3, "mean_absolute_difference_in_changes_between_members_as_percent_of_their_mean_size": 10.1}}}, {"quantity": "the barrier to uniform reversal by the tetragonal structure, in meV per formula unit", "methods_and_checks": ["DFT, from structures that the learned potential PET-MAD proposed. Each semilocal functional has its own relaxations, and any other method is a single point on those of r²SCAN+rVV10. A film is a bulk cell, strained from its own composition's stress-free polar phase. A barrier is its top over the starting state, so it leaves out the larger climb from any lower structure on the way. Barriers have no measured values. The nearest checks against measurements follow, for r²SCAN+rVV10. The steepest slope of a uniform reversal's energy against its polarisation, on the route where it's least, against the coercive fields along c of (111) HfO2 films with Ce, Y or Zr: 7.7 times as large on 5 values (mark 50%). This missed our marks. Films switch by nuclei and moving walls."], "members": [{"member": "n = 0 (Hf32O64)", "r²SCAN+rVV10": 88.6, "r²SCAN": 87.1, "PBEsol": 82.9, "LDA": 83.2, "HSE06": 83.3, "RPA@r²SCAN": 88.2}, {"member": "n = 1 (Hf30La2O63)", "r²SCAN+rVV10": 71.7, "r²SCAN": 67.6, "PBEsol": 64.0, "LDA": 68.2, "HSE06": 63.3}, {"member": "n = 2 (Hf28La4O62)", "note": "No value, as the reversed state relaxed to a structure nearer to the tetragonal phase."}], "agreement": {"margin": 2.0, "all methods": {"on_each_member's_sign": {"agree": 2, "disagree": 0}, "on_each_pair's_order": {"agree": 1, "disagree": 0}}, "r²SCAN against r²SCAN+rVV10": {"on_each_member's_sign": {"agree": 2, "disagree": 0}, "on_each_pair's_order": {"agree": 1, "disagree": 0}, "mean_difference": -2.8, "mean_absolute_difference_as_percent_of_the_mean_size": 3.5, "mean_absolute_difference_in_changes_between_members_as_percent_of_their_mean_size": 15.4}, "PBEsol against r²SCAN+rVV10": {"on_each_member's_sign": {"agree": 2, "disagree": 0}, "on_each_pair's_order": {"agree": 1, "disagree": 0}, "mean_difference": -6.7, "mean_absolute_difference_as_percent_of_the_mean_size": 8.4, "mean_absolute_difference_in_changes_between_members_as_percent_of_their_mean_size": 11.8}, "LDA against r²SCAN+rVV10": {"on_each_member's_sign": {"agree": 2, "disagree": 0}, "on_each_pair's_order": {"agree": 1, "disagree": 0}, "mean_difference": -4.45, "mean_absolute_difference_as_percent_of_the_mean_size": 5.6, "mean_absolute_difference_in_changes_between_members_as_percent_of_their_mean_size": 11.2}, "HSE06 against r²SCAN+rVV10": {"on_each_member's_sign": {"agree": 2, "disagree": 0}, "on_each_pair's_order": {"agree": 1, "disagree": 0}, "mean_difference": -6.85, "mean_absolute_difference_as_percent_of_the_mean_size": 8.5, "mean_absolute_difference_in_changes_between_members_as_percent_of_their_mean_size": 18.3}}}, {"quantity": "the barrier to uniform reversal across the cation planes, in meV per formula unit", "methods_and_checks": ["DFT, from structures that the learned potential PET-MAD proposed. Each semilocal functional has its own relaxations, and any other method is a single point on those of r²SCAN+rVV10. A film is a bulk cell, strained from its own composition's stress-free polar phase. A barrier is its top over the starting state, so it leaves out the larger climb from any lower structure on the way. Barriers have no measured values. The nearest checks against measurements follow, for r²SCAN+rVV10. The steepest slope of a uniform reversal's energy against its polarisation, on the route where it's least, against the coercive fields along c of (111) HfO2 films with Ce, Y or Zr: 7.7 times as large on 5 values (mark 50%). This missed our marks. Films switch by nuclei and moving walls."], "members": [{"member": "n = 0 (Hf32O64)", "r²SCAN+rVV10": 169.9, "r²SCAN": 184.3, "PBEsol": 172.6, "LDA": 168.7, "HSE06": 202.0, "RPA@r²SCAN": 181.5}, {"member": "n = 1 (Hf30La2O63)", "r²SCAN+rVV10": 155.4, "r²SCAN": 166.9, "PBEsol": 155.3, "LDA": 152.9, "HSE06": 180.8}, {"member": "n = 2 (Hf28La4O62)", "note": "Its own record lists a doubt. On the route across the cation planes, in r²SCAN+rVV10, r²SCAN, PBEsol and LDA, an atom ends on another site than its own, as when it fills a vacancy. That hop is part of the route's energies and of the charge that it moves.", "r²SCAN+rVV10": 187.1, "r²SCAN": 189.6, "PBEsol": 180.6, "LDA": 187.3, "HSE06": 201.2}], "agreement": {"margin": 2.0, "all methods": {"on_each_member's_sign": {"agree": 3, "disagree": 0}, "on_each_pair's_order": {"agree": 2, "disagree": 0, "too_close_to_tell": 1}}, "r²SCAN against r²SCAN+rVV10": {"on_each_member's_sign": {"agree": 3, "disagree": 0}, "on_each_pair's_order": {"agree": 3, "disagree": 0}, "mean_difference": 9.47, "mean_absolute_difference_as_percent_of_the_mean_size": 5.5, "mean_absolute_difference_in_changes_between_members_as_percent_of_their_mean_size": 37.5}, "PBEsol against r²SCAN+rVV10": {"on_each_member's_sign": {"agree": 3, "disagree": 0}, "on_each_pair's_order": {"agree": 3, "disagree": 0}, "mean_difference": -1.3, "mean_absolute_difference_as_percent_of_the_mean_size": 1.8, "mean_absolute_difference_in_changes_between_members_as_percent_of_their_mean_size": 29.0}, "LDA against r²SCAN+rVV10": {"on_each_member's_sign": {"agree": 3, "disagree": 0}, "on_each_pair's_order": {"agree": 3, "disagree": 0}, "mean_difference": -1.17, "mean_absolute_difference_as_percent_of_the_mean_size": 0.8, "mean_absolute_difference_in_changes_between_members_as_percent_of_their_mean_size": 8.5}, "HSE06 against r²SCAN+rVV10": {"on_each_member's_sign": {"agree": 3, "disagree": 0}, "on_each_pair's_order": {"agree": 2, "disagree": 0, "too_close_to_tell": 1}, "mean_difference": 23.9, "mean_absolute_difference_as_percent_of_the_mean_size": 14.0, "mean_absolute_difference_in_changes_between_members_as_percent_of_their_mean_size": 56.8}}}, {"quantity": "the barrier on the lowest free path found, in meV per formula unit", "methods_and_checks": ["DFT, from structures that the learned potential PET-MAD proposed. Each semilocal functional has its own relaxations, and any other method is a single point on those of r²SCAN+rVV10. A film is a bulk cell, strained from its own composition's stress-free polar phase. A barrier is its top over the starting state, so it leaves out the larger climb from any lower structure on the way. On a free path the rows of atoms needn't reverse in step, so its barrier depends on the cell's size. The main method is r²SCAN+rVV10. The other methods have only the saddle that is highest in the main one. Barriers have no measured values. The nearest checks against measurements follow, for r²SCAN+rVV10. The steepest slope of a uniform reversal's energy against its polarisation, on the route where it's least, against the coercive fields along c of (111) HfO2 films with Ce, Y or Zr: 7.7 times as large on 5 values (mark 50%). This missed our marks. Films switch by nuclei and moving walls."], "members": [{"member": "n = 0 (Hf32O64)", "r²SCAN+rVV10": 38.2, "r²SCAN": 38.5, "PBEsol": 34.8, "LDA": 37.0, "HSE06": 40.7}, {"member": "n = 1 (Hf30La2O63)", "note": "Its own record lists a doubt. The structure found as the free path's top lies no higher than an end of its path in r²SCAN (24.8 meV per formula unit), PBEsol (27.0 meV per formula unit) and HSE06 (23.0 meV per formula unit), so it's no top there, and isn't given as a barrier.", "r²SCAN+rVV10": 38.2, "LDA": 38.7}, {"member": "n = 2 (Hf28La4O62)", "note": "Not every route had a reversed state to search towards. The free path began as the route across the cation planes. Its own record lists a doubt. On the route across the cation planes, in r²SCAN+rVV10, r²SCAN, PBEsol and LDA, an atom ends on another site than its own, as when it fills a vacancy. That hop is part of the route's energies and of the charge that it moves.", "r²SCAN+rVV10": 81.3, "r²SCAN": 77.2, "PBEsol": 74.9, "LDA": 80.9, "HSE06": 77.4}], "agreement": {"margin": 2.0, "all methods": {"on_each_member's_sign": {"agree": 3, "disagree": 0}, "on_each_pair's_order": {"agree": 2, "disagree": 0, "too_close_to_tell": 1}}, "LDA against r²SCAN+rVV10": {"on_each_member's_sign": {"agree": 3, "disagree": 0}, "on_each_pair's_order": {"agree": 2, "disagree": 0, "too_close_to_tell": 1}, "mean_difference": -0.367, "mean_absolute_difference_as_percent_of_the_mean_size": 1.3, "mean_absolute_difference_in_changes_between_members_as_percent_of_their_mean_size": 3.9}, "r²SCAN against r²SCAN+rVV10": {"on_each_member's_sign": {"agree": 2, "disagree": 0}, "on_each_pair's_order": {"agree": 1, "disagree": 0}, "mean_difference": -1.9, "mean_absolute_difference_as_percent_of_the_mean_size": 3.7, "mean_absolute_difference_in_changes_between_members_as_percent_of_their_mean_size": 10.2}, "PBEsol against r²SCAN+rVV10": {"on_each_member's_sign": {"agree": 2, "disagree": 0}, "on_each_pair's_order": {"agree": 1, "disagree": 0}, "mean_difference": -4.9, "mean_absolute_difference_as_percent_of_the_mean_size": 8.2, "mean_absolute_difference_in_changes_between_members_as_percent_of_their_mean_size": 7.0}, "HSE06 against r²SCAN+rVV10": {"on_each_member's_sign": {"agree": 2, "disagree": 0}, "on_each_pair's_order": {"agree": 1, "disagree": 0}, "mean_difference": -0.7, "mean_absolute_difference_as_percent_of_the_mean_size": 5.4, "mean_absolute_difference_in_changes_between_members_as_percent_of_their_mean_size": 14.8}}}, {"quantity": "the polarisation that reverses by the tetragonal structure, in μC/cm²", "methods_and_checks": ["DFT, from structures that the learned potential PET-MAD proposed. Each semilocal functional has its own relaxations, and any other method is a single point on those of r²SCAN+rVV10. A film is a bulk cell, strained from its own composition's stress-free polar phase. The nearest checks against measurements follow, for r²SCAN+rVV10. The polarisation by the tetragonal route, against spontaneous ones inferred from Y-doped HfO2 films: 12% off on 3 values (mark 20%). This met our marks. That polarisation, against √3 times the remanent one of (111) HfO2 films with Ce, Y or Zr: 2.1 times as large on 5 values (mark 20%); the changes are 46% off; 2 of 2 go the right way. This missed our marks. A remanent value counts only the part of a film that is polar and switches."], "members": [{"member": "n = 0 (Hf32O64)", "r²SCAN+rVV10": 54.0, "r²SCAN": 52.1, "PBEsol": 54.4, "LDA": 56.8}, {"member": "n = 1 (Hf30La2O63)", "r²SCAN+rVV10": 47.6, "r²SCAN": 45.7, "PBEsol": 47.8, "LDA": 49.9}, {"member": "n = 2 (Hf28La4O62)", "note": "No value, as the reversed state relaxed to a structure nearer to the tetragonal phase."}], "agreement": {"margin": 0.3, "all methods": {"on_each_member's_sign": {"agree": 2, "disagree": 0}, "on_each_pair's_order": {"agree": 1, "disagree": 0}}, "r²SCAN against r²SCAN+rVV10": {"on_each_member's_sign": {"agree": 2, "disagree": 0}, "on_each_pair's_order": {"agree": 1, "disagree": 0}, "mean_difference": -1.9, "mean_absolute_difference_as_percent_of_the_mean_size": 3.7, "mean_absolute_difference_in_changes_between_members_as_percent_of_their_mean_size": 0.0}, "PBEsol against r²SCAN+rVV10": {"on_each_member's_sign": {"agree": 2, "disagree": 0}, "on_each_pair's_order": {"agree": 1, "disagree": 0}, "mean_difference": 0.3, "mean_absolute_difference_as_percent_of_the_mean_size": 0.6, "mean_absolute_difference_in_changes_between_members_as_percent_of_their_mean_size": 3.1}, "LDA against r²SCAN+rVV10": {"on_each_member's_sign": {"agree": 2, "disagree": 0}, "on_each_pair's_order": {"agree": 1, "disagree": 0}, "mean_difference": 2.55, "mean_absolute_difference_as_percent_of_the_mean_size": 5.0, "mean_absolute_difference_in_changes_between_members_as_percent_of_their_mean_size": 7.8}}}, {"quantity": "the polarisation that reverses across the cation planes, in μC/cm²", "methods_and_checks": ["DFT, from structures that the learned potential PET-MAD proposed. Each semilocal functional has its own relaxations, and any other method is a single point on those of r²SCAN+rVV10. A film is a bulk cell, strained from its own composition's stress-free polar phase. The nearest checks against measurements follow, for r²SCAN+rVV10. The polarisation by the tetragonal route, against spontaneous ones inferred from Y-doped HfO2 films: 12% off on 3 values (mark 20%). This met our marks. That polarisation, against √3 times the remanent one of (111) HfO2 films with Ce, Y or Zr: 2.1 times as large on 5 values (mark 20%); the changes are 46% off; 2 of 2 go the right way. This missed our marks. A remanent value counts only the part of a film that is polar and switches."], "members": [{"member": "n = 0 (Hf32O64)", "r²SCAN+rVV10": 68.1, "r²SCAN": 69.3, "PBEsol": 67.7, "LDA": 67.4}, {"member": "n = 1 (Hf30La2O63)", "r²SCAN+rVV10": 66.5, "r²SCAN": 67.9, "PBEsol": 66.7, "LDA": 66.3}, {"member": "n = 2 (Hf28La4O62)", "note": "Its own record lists a doubt. On the route across the cation planes, in r²SCAN+rVV10, r²SCAN, PBEsol and LDA, an atom ends on another site than its own, as when it fills a vacancy. That hop is part of the route's energies and of the charge that it moves.", "r²SCAN+rVV10": 73.7, "r²SCAN": 74.5, "PBEsol": 74.3, "LDA": 75.2}], "agreement": {"margin": 0.3, "all methods": {"on_each_member's_sign": {"agree": 3, "disagree": 0}, "on_each_pair's_order": {"agree": 3, "disagree": 0}}, "r²SCAN against r²SCAN+rVV10": {"on_each_member's_sign": {"agree": 3, "disagree": 0}, "on_each_pair's_order": {"agree": 3, "disagree": 0}, "mean_difference": 1.13, "mean_absolute_difference_as_percent_of_the_mean_size": 1.6, "mean_absolute_difference_in_changes_between_members_as_percent_of_their_mean_size": 8.3}, "PBEsol against r²SCAN+rVV10": {"on_each_member's_sign": {"agree": 3, "disagree": 0}, "on_each_pair's_order": {"agree": 3, "disagree": 0}, "mean_difference": 0.133, "mean_absolute_difference_as_percent_of_the_mean_size": 0.6, "mean_absolute_difference_in_changes_between_members_as_percent_of_their_mean_size": 13.9}, "LDA against r²SCAN+rVV10": {"on_each_member's_sign": {"agree": 3, "disagree": 0}, "on_each_pair's_order": {"agree": 3, "disagree": 0}, "mean_difference": 0.2, "mean_absolute_difference_as_percent_of_the_mean_size": 1.2, "mean_absolute_difference_in_changes_between_members_as_percent_of_their_mean_size": 30.6}}}]}